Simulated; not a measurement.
{"formula": "Sr2CaP2", "space_group": "Ibam", "property": "point defect", "of": {"defect": "interstitial H"}, "method": {"name": "r²SCAN+rVV10 supercell at one k-point, searched from several starting structures in PBEsol, corrected for its size, and set against HSE06's band edges", "program": "VASP 6.6.1, with our DFT code for the band edges and the permittivity, and pydefect 0.10.1 for the correction", "known_error": "Hydrogen's levels were 0.07 eV from measured ones on average in eight semiconductors; formation energies were 0.5 eV off for Schottky and Frenkel pairs, nearly all in halides, and a like calculation of neutral oxygen vacancies was 0.8 eV off."}, "notes": ["Charges from +1 to −1 were calculated, in a supercell of 50 atoms whose images lie 11.9 Å apart. There, at one mean-value k-point, away from Γ, VASP relaxed nine defect structures with PBEsol, and then, with r²SCAN+rVV10, the best at each charge that the defect held. A relaxation stops, often at its first step in the second functional, once it is predicted to gain under 4 meV more in the first or 8 meV in the second, and that gain is counted. One that runs out of steps may have up to 50 meV left. The size correction (after Kumagai and Oba) uses a static permittivity of 11 to 43 by axis.", "H₂ is taken as no richer than at 1000 K and 1 bar, and all else is at 0 K.", "Only its likeliest places were calculated, so a lower one may have been missed. Only the nearest neighbours are listed, so longer bonds may be left out.", "The remaining notes are on the crystal's structure and ground state.", "The gap in r²SCAN+rVV10 is typically 20 to 30% too narrow, by our tests."], "structure": {"cell": {"a": 7.665, "b": 11.888, "c": 6.544}, "sites": [["Sr", "8j", 0.1401, 0.3535, 0], ["Ca", "4a", 0, 0, 0.25], ["P", "8j", 0.2471, 0.1105, 0]], "relaxed_in": "r²SCAN+rVV10", "starting_structure": "a calculated one from the Alexandria database"}, "values": {"host_band_gap_eV": 1.96, "stable_charges": [1, -1], "transition_levels": [{"charges": "+1/-1", "above_valence_band_eV": 0.86, "below_conduction_band_eV": 1.1}], "formation_energy_with_fermi_level_at_valence_band_top_eV": {"+1": 0.37, "-1": 2.09}, "formation_energy_with_fermi_level_in_mid_gap_eV": 1.11, "growth_for_these_energies": {"favours_the_defect": "most", "chemical_potentials_from_elements_at_0_K_eV": {"H": -0.98}, "in_equilibrium_with": ["the phases into which the crystal would decompose, in its place", "solid Sr₃P₂ from the Materials Project", "solid Sr₅P₄ (structure by analogy)", "solid Sr₅P₃H (structure by analogy)"]}}, "ground_state": {"method": "r²SCAN+rVV10", "program": "our DFT code", "energy_above_hull_meV_per_atom": 49, "magnetic_order": "none"}, "notes_on_the_results": {"notes": ["Aligned by the mean electrostatic potential, HSE06's valence-band top lies 0.29 eV below r²SCAN+rVV10's, and its conduction-band bottom 0.13 eV above r²SCAN+rVV10's, whose gap is 1.54 eV with the supercell's settings. Unless it is said below, a deep level stays put while those edges move, so its depth changes by that edge's shift.", "The level (+1/−1) takes more than one electron at once (negative U), and there the charge 0 lies 0.38 eV higher with its hole self-trapped (and its self-interaction taken out).", "At a charge of +1, it has 1 P at 1.46 Å. At a charge of −1, it has 2 Ca at 2.24 Å and 2 Sr at 2.29 to 2.60 Å.", "These energies put the crystal 49 meV per atom above its competing phases of other formulas, so it is taken as level with them, which narrows the chemical potentials' range or fixes them. From H₂ gas at 1000 K and 1 bar, whatever else that would form, H⁺ costs 0.11 eV with the Fermi level at the valence-band top.", "The following capture's numbers are only for information, and aren't settled, since one of its two states is never stable. At a charge of 0 the defect can capture an electron from the conduction-band bottom, which frees 1.48 eV. The atoms then move, by 3.6 amu^½ Å in mass-weighted distance, and give 0.67 eV to phonons, so the emission peaks at 0.81 eV. Of that relaxation, 0.14 eV is the correction for the cell's size, mostly for the ions' polarisation beyond it. The motion and its forces are only those within the cell. By the forces that set off that motion, the phonons' mean energy is 77 meV, and so the Huang–Rhys factor is 8.7. That makes the band 0.53 eV wide at half its height in the cold, and 0.56 eV at 300 K. The two states' parabolas cross 0.25 eV up, which is the classical barrier to capture without light. Any error in HSE06's gap passes into these energies. This capture is at the level (0/−1), 0.48 eV above the valence-band top and 1.48 eV below the conduction-band bottom. That isn't among the levels above, since the state at a charge of 0 misses being stable by 0.38 eV where it comes nearest. In that state the hole traps itself. 47% of its orbital is on one P, with 14% on one H and 7% on one Sr nearby. The P's 5 bonds to Sr, of 2.89 to 3.31 Å, lengthen by between 0.06 and 0.15 Å, and its 2 bonds to Ca, of 2.92 Å, shorten by 0.03 Å. Farther out, one H at 2.85 Å moves most, by 0.33 Å inwards.", "With the Fermi level at the valence-band top, the formation energy is 1.61 eV at a charge of 0. By these runs that charge is never stable."]}, "run_times": {"this_property": ["Our DFT code, r²SCAN single point, 2 runs (10 atoms): 6 s (32 k-points) and 10 s (144 k-points) on 4 vCPUs (AMD EPYC).", "Our DFT code, r²SCAN single point with band energies, 3 runs (10 atoms): from 7 s (32 k-points, bands at 4 k-points) to 14 s (32 k-points, bands at 63 k-points) on 4 vCPUs, summing to 33 s.", "Our DFT code, HSE06 single point with band energies (10 atoms, 32 k-points, bands at 1 k-point): 48 s on 16 vCPUs (Intel Xeon).", "Our DFT code, r²SCAN DFPT Γ-point phonons, permittivity and Born charges with their ground state (10 atoms, 48 k-points, further k-points of its own for the field's response): 56 s on 16 vCPUs (AMD EPYC).", "Our DFT code, r²SCAN DFPT Γ-point phonons with their ground state (10 atoms, 240 k-points): 97 s on 16 vCPUs (Intel Xeon).", "pydefect, finite-size charge corrections, 15 runs: 2 to 3 s each on 4 vCPUs, summing to 35 s.", "Its runs, timed or not, include those on the perfect crystal, and any on an element, but not those behind its hull of competing phases."]}}